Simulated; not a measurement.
{"material": "amorphous LaAlO₃", "nominal_atomic_percent": {"Al": 20.0, "La": 20.0, "O": 60.0}, "how_its_cells_were_made": "The learned potential PET-MAD-S 1.6 cooled 6 melts of about 100 atoms (starting temperature 3300 to 4000 K) at 72 to 88 K/ps, with its pressure corrected to DFT's, to 45% of their starting temperature, and then to 300 K in a few ps. VASP, in r²SCAN+rVV10 without spin, then relaxed each glass's atoms and volume at 0 K. Springs kept the hot anions from pairing. So fast a quench leaves more disorder than a real glass has, and the composition may really crystallise or unmix.", "cells": 6, "density": {"method": "The volume that VASP's r²SCAN+rVV10 gave after the learned potential's quench.", "known_error": "It was 4% from the measured density (root mean square) in 45 oxide glasses and dense films.", "g_per_cm3": 4.98}, "thermal_conductivity": {"method": "Calculated by the harmonic theory of Allen and Feldman, in r²SCAN+rVV10 without spin, by our plane-wave PAW DFT code. That relaxed each cell's atoms again at its volume, to 0.003 eV/Å, and found its force constants by perturbation theory, at 500 eV and Γ. They were interpolated to 4×4×4 wavevectors, with the long-ranged forces of the Born charges. A mode's diffusivity sums its couplings to the others by the heat flux, and we gave that sum's delta function a Gaussian's standard deviation of 1.1 meV, which is four spacings of the lower half of the modes. The modes have Bose–Einstein statistics, and the structure is frozen at every temperature. Anharmonicity, the long free paths of sound waves, any electrons' heat and a film's interfaces are left out.", "known_error": "It usually reads low, and it failed its check on films. For about 55 bulk oxide glasses at room temperature, it gave a median 0.8 of the measured value, and 0.65 to 1.1 for eight in ten. About a quarter of those were measured as diffusivities, which we multiplied by our own heat capacities. For 19 oxide and nitride films the median was 0.8 too, but that range was 0.5 to 1.6, and it predicted the changes between one laboratory's films no better than assuming none. In–Zn and In–Ga–Zn oxides read 0.45 to 0.75, and no oxide of Hf or Zr could be checked. Other temperatures are nearly unchecked, and the cold values can be much lower still, as Si₃N₄'s was at 100 K.", "numerical_tests": "In tests on three to fourteen oxide cells each, other k-points, a higher cutoff or HSE06 moved the value at 300 K by under 2%. Twice the atoms moved Al₂O₃'s by 2%, and SiO₂'s by −1 ± 8%. VASP's force constants, with our own sum, agreed within 3% in two cells.", "cautions": ["Some of these results are doubtful; see the notes after them."], "at_300_k_w_per_m_k": 0.773, "its_standard_error_over_the_cells": 0.01, "by_cell_at_300_k_w_per_m_k": {"1": 0.722, "2": 0.77, "3": 0.806, "4": 0.771, "5": 0.791, "6": 0.775}, "thermal_diffusivity_at_300_k_mm2_per_s": 0.356, "by_temperature_w_per_m_k": {"100 K": 0.392, "150 K": 0.541, "200 K": 0.647, "250 K": 0.721, "300 K": 0.773, "400 K": 0.837, "500 K": 0.873, "600 K": 0.895}, "notes_on_the_results": {"cautions": ["In cell 4, some interpolated modes away from Γ are imaginary, and are left out."]}}, "minimum_thermal_conductivity": {"method": "Cahill and Pohl's formula, for comparison, with the speeds of sound from Voigt's averages of VASP's r²SCAN+rVV10 elastic constants. For those a learned potential proposed how the ions follow a strain.", "known_error": "For about 75 oxides and nitrides, the value at 300 K was a median 1.0 times the measured one, and 0.7 to 1.6 for eight in ten. Such cells' Young's moduli average about a fifth under the measured ones, so the speeds are probably a tenth low.", "longitudinal_and_transverse_speeds_km_per_s": [5.27, 2.74], "at_300_k_w_per_m_k": 0.91, "at_high_temperature_w_per_m_k": 1.0}, "thermodynamics": {"method": "Our harmonic sums over the same r²SCAN+rVV10 modes of our DFT code, at constant volume.", "known_error": "They weren't checked against measurements. They leave out anharmonicity, expansion, the glass transition and the configurational entropy.", "heat_capacity_j_per_g_k": {"100 K": 0.189, "150 K": 0.277, "200 K": 0.345, "250 K": 0.397, "300 K": 0.435, "400 K": 0.486, "500 K": 0.516, "600 K": 0.534}, "vibrational_entropy_at_300_k_j_per_k_and_mole_of_atoms": 20.4, "zero_point_energy_mev_per_atom": 69.8}, "vibrations": {"method": "Our sums over the same harmonic r²SCAN+rVV10 modes and Allen–Feldman diffusivities of our DFT code, with the cells pooled. A participation ratio is 1 where all atoms share a mode's energy equally.", "known_error": "They weren't checked against measurements. In four cells of various glasses, VASP's wavenumbers agreed within about 5 cm⁻¹ (root mean square). So small a cell describes the lowest band poorly, and overstates a localised mode's participation ratio.", "columns": ["per cent of the modes", "their mean diffusivity in mm²/s", "per cent of the conductivity at 300 K", "their mean participation ratio at Γ", "per cent of the infrared intensity at Γ, by the Born charges of every cell"], "by_wavenumber_per_cm": {"0 to 100": [10.7, 0.536, 21.3, 0.19, 1.9], "100 to 200": [18.7, 0.377, 25.3, 0.34, 11.4], "200 to 300": [16.1, 0.326, 17.6, 0.43, 15.1], "300 to 400": [14.6, 0.372, 16.2, 0.39, 16.1], "400 to 500": [11.6, 0.369, 11.2, 0.4, 11.8], "500 to 600": [7.1, 0.209, 3.3, 0.27, 7.4], "600 to 700": [7.1, 0.161, 2.0, 0.19, 12.3], "700 to 800": [8.1, 0.179, 2.0, 0.18, 14.1], "800 to 900": [5.1, 0.172, 1.0, 0.11, 8.3], "900 to 1000": [0.8, 0.072, 0.1, 0.03, 1.3], "1000 to 1100": [0.1, 0.021, 0.0, 0.02, 0.2]}}, "dielectric_response": {"method": "Perturbation theory in r²SCAN+rVV10 by our DFT code, on a shifted 2×2×2 mesh, with the ions' part from the harmonic modes at Γ. One soft mode can dominate that part in a cell, so these are medians over every cell.", "known_error": "These weren't themselves checked against measurements. In 356 oxide cells both constants were a median 2% above those of a method in VASP, whose static constant erred by about 25% against measured oxides. That one was 1.6 to 1.8 times too high for five of nine films with much La or Zr, and only 0.4 to 0.6 of the four highest measured constants, those of Nb₂O₅, SrTa₂O₆, LaLuO₃ and a bismuth borate.", "electronic_dielectric_constant": 3.59, "static_dielectric_constant": 18.5, "mean_born_charges_e": {"Al": 2.67, "La": 3.98, "O": -2.22}}, "run_times": ["r²SCAN+rVV10 relaxation, perturbation theory with a field and Allen–Feldman sums in our DFT code, 6 runs (100 atoms): 422 to 609 s each on 16 vCPUs (AMD EPYC)."]}